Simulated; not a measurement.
{"material": "MgB₂ on 3C-SiC(110)", "family": "contacts to silicon carbide", "design": {"semiconductor": "3C-SiC", "face": "(110)", "contact": "MgB2"}, "name": "MgB₂ on 3C-SiC(110)", "semiconductor": "3C-SiC", "semiconductor_face": "(110)", "contact": "MgB2", "contact_structure": "relaxed from COD 1000026", "contact_space_group": "P6/mmm", "spin": "none, so any magnetic order is left out", "terminating_element": null, "segregated_element": null, "method": "Periodic cells of alternating semiconductor and contact, each with two interfaces and its own orientation of the contact, which takes the strain. The learned potential PET-MAD chose each cell's endings and arrangement. Our DFT code then relaxed all but the semiconductor's middle in r²SCAN (PAW, 480 eV). A barrier joins r²SCAN's Fermi level to the bulk's HSE06 band edges through the electrostatic potential in that middle, with spin–orbit coupling in the valence edge. It and the interface energy are means of the cell's two interfaces. The interface energy is against the bulk semiconductor and the strained contact, whose strain energy is the learned potential's, at the chemical potentials given, which are in the middle of any range that is left free, and against the pure element for any added atoms. That with no reservoir has each cell at the potentials that favour it least, of those that the two crystals allow. A relaxation has settled once its forces are under 0.12 eV/Å and the next step promises under 0.03 eV, or once they are under 0.35 eV/Å and two steps have gained under 0.03 eV.", "check_against_measurements": {"summary": "This method failed its comparison with measurements on such contacts. Against 8 published barriers of cleanly laid or reacted contacts on bare 6H-SiC, it was 0.39 eV off (root mean square), and 0.18 eV too high on average. Seven more, on oxygen-covered 3C-SiC, were 0.71 eV too low. Over all 15, the difference between two contacts was 0.51 eV off, which is worse than the 0.41 eV of predicting none, and had the right sign in only 12 of 23 pairs that differ by 0.2 eV or more. Most compounds, and interface energies, are unchecked. The calculated gaps are 0.11 to 0.14 eV under the measured ones in Hara's thesis (Kyoto University). So these values are this method's, and aren't known to be a real contact's.", "properties": {}}, "notes": ["every interface is clean and at 0 K; the search lets the outer 3 to 4 Å of each crystal mix, which for a reactive metal can take up most or all of the contact, as that may be only 11 Å thick", "the search is short and can miss the lowest arrangement, and the barriers have no image lowering or band bending", "the k-mesh is shifted to leave out the zone's centre, so states at a band's very edge aren't sampled; a negative barrier means that the Fermi level lies in the band, and its size is rough", "VASP supplied the band edges' small steps from the k-mesh to the true extrema, and the spin–orbit shift"], "caution": "Some of these results are doubtful; see the notes after them.", "electron_barrier_eV": 0.37, "hole_barrier_eV": 1.85, "hse06_band_gap_eV": 2.22, "interface_energy_J_per_m2": 2.64, "interface_energy_with_no_reservoir_J_per_m2": 2.66, "values_are": "means over the cells", "cells_without_a_result": 0, "barrier_standard_error_eV": 0.26, "barrier_standard_error_is": "from these cells' scatter", "chemical_potentials_against_the_elements_eV": {"Si": -0.36, "C": -0.36, "Mg": -0.27, "B": -0.14}, "cells": [{"contact_face": "(10-11)", "contact_strains_percent": [0.3, -1.1], "area_angstrom2": 53.6, "formula": "C48B49Mg24Si48", "electron_barrier_eV": -0.03, "hole_barrier_eV": 2.26, "interface_energy_J_per_m2": 2.65, "rough_electron_barriers_at_the_semiconductors_upper_and_lower_faces_from_the_field_in_its_middle_eV": [0.55, -0.62], "k_mesh": [4, 4, 1], "largest_force_eV_per_angstrom": 0.106, "relaxation_settled": true, "thickest_mixed_layer_angstrom": 0.0, "contact_atoms": 73, "contact_atoms_over_3.6_angstrom_from_the_semiconductors": 48, "structure_from_the_learned_potential": {"lattice_angstrom": [[6.157, 0.0, 0.0], [0.0, 8.707, 0.0], [-2.313, -0.173, 31.384]], "species": ["B", "B", "B", "B", "Mg", "Mg", "Mg", "Mg", "B", "B", "B", "B", "B", "B", "B", "B", "Mg", "Mg", "Mg", "Mg", "B", "B", "B", "B", "C", "C", "C", "C", "Si", "Si", "Si", "Si", "C", "C", "C", "C", "Si", "Si", "Si", "Si", "Si", "C", "Si", "C", "Si", "C", "Si", "C", "Si", "C", "Si", "C", "Si", "C", "Si", "C", "Si", "C", "Si", "C", "Si", "C", "Si", "C", "Si", "C", "Si", "C", "Si", "C", "Si", "C", "Si", "C", "Si", "C", "Si", "C", "Si", "C", "Si", "C", "Si", "C", "Si", "C", "Si", "C", "Si", "C", "Si", "C", "Si", "C", "Si", "C", "Si", "C", "Si", "C", "Si", "C", "Si", "C", "Si", "C", "C", "C", "C", "Si", "Si", "Si", "C", "Si", "Si", "Si", "Si", "C", "C", "C", "B", "B", "B", "B", "B", "B", "B", "Mg", "Mg", "Mg", "Mg", "B", "B", "B", "B", "B", "B", "Mg", "Mg", "Mg", "Mg", "B", "B", "B", "B", "B", "B", "B", "B", "Mg", "Mg", "Mg", "Mg", "B", "B", "B", "B", "B", "B", "B", "B", "Mg", "Mg", "Mg", "Mg", "B", "B", "B", "B"], "cartesian_positions_angstrom": [[5.469, 0.47, -12.696], [2.391, 0.47, -12.696], [0.701, 4.802, -12.714], [3.779, 4.802, -12.714], [0.756, 7.257, -12.404], [3.835, 7.257, -12.405], [2.33, 2.893, -12.415], [5.41, 2.893, -12.415], [3.97, 0.965, -11.98], [0.891, 0.965, -11.98], [5.275, 5.307, -11.993], [2.197, 5.307, -11.993], [5.229, 6.356, -10.554], [2.15, 6.356, -10.554], [0.94, 2.005, -10.54], [4.019, 2.005, -10.54], [5.473, 0.148, -10.304], [2.394, 0.148, -10.304], [0.698, 4.499, -10.313], [3.776, 4.499, -10.313], [2.538, 2.584, -9.959], [0.549, 6.928, -9.967], [5.617, 2.584, -9.959], [3.627, 6.927, -9.967], [2.954, 3.271, -8.442], [0.123, 7.621, -8.446], [6.033, 3.271, -8.442], [3.202, 7.621, -8.446], [1.394, 2.222, -8.348], [4.472, 2.222, -8.348], [4.762, 6.574, -8.346], [1.684, 6.574, -8.347], [4.638, 1.064, -6.927], [1.559, 1.063, -6.927], [1.519, 5.418, -6.924], [4.598, 5.418, -6.924], [6.116, 4.354, -6.936], [3.037, 4.355, -6.936], [3.12, -0.0, -6.938], [0.042, -0.0, -6.938], [4.609, 6.532, -5.37], [3.086, 3.263, -5.405], [4.627, 2.178, -5.371], [3.072, 7.617, -5.406], [1.53, 6.532, -5.37], [6.164, 3.263, -5.405], [1.548, 2.178, -5.371], [6.15, 7.617, -5.406], [0.0, 0.0, -3.848], [4.618, 5.442, -3.848], [0.0, 4.354, -3.848], [4.618, 1.088, -3.848], [3.079, 0.0, -3.848], [1.539, 5.442, -3.848], [3.079, 4.354, -3.848], [1.539, 1.088, -3.848], [1.539, 2.177, -2.309], [0.0, 7.619, -2.309], [1.539, 6.531, -2.309], [0.0, 3.265, -2.309], [4.618, 2.177, -2.309], [3.079, 7.619, -2.309], [4.618, 6.531, -2.309], [3.079, 3.265, -2.309], [3.079, 4.354, -0.77], [1.539, 1.088, -0.77], [3.079, 0.0, -0.77], [1.539, 5.442, -0.77], [6.157, 4.354, -0.77], [4.618, 1.088, -0.77], [6.157, 0.0, -0.77], [4.618, 5.442, -0.77], [4.618, 6.531, 0.77], [3.079, 3.265, 0.77], [4.618, 2.177, 0.77], [3.079, 7.619, 0.77], [1.539, 6.531, 0.77], [0.0, 3.265, 0.77], [1.539, 2.177, 0.77], [0.0, 7.619, 0.77], [0.0, 0.0, 2.309], [4.618, 5.442, 2.309], [0.0, 4.354, 2.309], [4.618, 1.088, 2.309], [3.079, 0.0, 2.309], [1.539, 5.442, 2.309], [3.079, 4.354, 2.309], [1.539, 1.088, 2.309], [1.539, 2.177, 3.848], [0.0, 7.619, 3.848], [1.539, 6.531, 3.848], [0.0, 3.265, 3.848], [4.618, 2.177, 3.848], [3.079, 7.619, 3.848], [4.618, 6.531, 3.848], [3.079, 3.265, 3.848], [3.083, 4.355, 5.38], [1.54, 1.09, 5.398], [3.082, 0.001, 5.388], [1.54, 5.43, 5.395], [-0.003, 4.355, 5.38], [4.618, 1.096, 5.387], [-0.003, 0.001, 5.388], [4.618, 5.443, 5.402], [1.539, 2.194, 6.928], [0.019, 7.588, 6.918], [3.059, 7.587, 6.918], [3.084, 3.278, 6.923], [6.151, 3.278, 6.923], [1.539, 6.515, 6.939], [4.618, 6.534, 6.952], [4.618, 2.157, 6.974], [4.616, 0.981, 8.373], [6.123, 8.686, 8.426], [3.109, 8.684, 8.426], [3.067, 4.356, 8.449], [0.009, 4.357, 8.45], [1.539, 1.109, 8.52], [4.616, 5.529, 8.594], [1.539, 5.534, 8.592], [1.54, 2.385, 9.53], [4.616, 6.766, 9.739], [1.538, 6.765, 9.745], [3.006, 3.116, 10.128], [0.072, 3.118, 10.129], [6.129, 7.468, 10.281], [3.102, 7.466, 10.282], [4.619, 0.992, 10.509], [1.538, 0.407, 10.631], [3.078, 5.22, 10.881], [0.004, 5.221, 10.881], [4.617, 3.319, 10.887], [1.539, 3.343, 11.013], [6.129, 8.563, 12.16], [3.101, 8.562, 12.16], [4.62, 4.262, 12.401], [1.542, 4.259, 12.488], [3.08, 2.34, 12.655], [6.15, 2.341, 12.656], [4.62, 6.708, 12.77], [1.542, 6.702, 12.802], [4.614, 0.353, 12.866], [1.536, 0.347, 12.891], [6.154, 4.776, 13.158], [3.087, 4.776, 13.159], [4.612, 1.418, 14.359], [1.534, 1.412, 14.361], [0.003, 5.834, 14.52], [3.091, 5.835, 14.521], [1.53, 3.886, 14.854], [4.608, 3.885, 14.838], [3.086, 8.259, 14.794], [6.162, 8.258, 14.794], [-0.01, 1.954, 15.078], [3.07, 1.954, 15.078], [1.548, 6.368, 15.203], [4.627, 6.377, 15.199], [-0.021, 3.027, 16.528], [3.058, 3.027, 16.528], [1.565, 7.432, 16.578], [4.643, 7.434, 16.579], [3.056, 5.493, 16.928], [6.133, 5.493, 16.928], [4.635, 1.134, 16.884], [1.557, 1.134, 16.886], [1.503, 3.564, 17.251], [4.582, 3.566, 17.248], [3.114, 7.957, 17.281], [0.036, 7.957, 17.28]]}, "structure_relaxed_in_r2scan": {"lattice_angstrom": [[6.157, 0.0, 0.0], [0.0, 8.707, 0.0], [-2.305, 0.015, 31.464]], "species": ["B", "B", "B", "B", "Mg", "Mg", "Mg", "Mg", "B", "B", "B", "B", "B", "B", "B", "B", "Mg", "Mg", "Mg", "Mg", "B", "B", "B", "B", "C", "C", "C", "C", "Si", "Si", "Si", "Si", "C", "C", "C", "C", "Si", "Si", "Si", "Si", "Si", "C", "Si", "C", "Si", "C", "Si", "C", "Si", "C", "Si", "C", "Si", "C", "Si", "C", "Si", "C", "Si", "C", "Si", "C", "Si", "C", "Si", "C", "Si", "C", "Si", "C", "Si", "C", "Si", "C", "Si", "C", "Si", "C", "Si", "C", "Si", "C", "Si", "C", "Si", "C", "Si", "C", "Si", "C", "Si", "C", "Si", "C", "Si", "C", "Si", "C", "Si", "C", "Si", "C", "Si", "C", "Si", "C", "C", "C", "C", "Si", "Si", "Si", "C", "Si", "Si", "Si", "Si", "C", "C", "C", "B", "B", "B", "B", "B", "B", "B", "Mg", "Mg", "Mg", "Mg", "B", "B", "B", "B", "B", "B", "Mg", "Mg", "Mg", "Mg", "B", "B", "B", "B", "B", "B", "B", "B", "Mg", "Mg", "Mg", "Mg", "B", "B", "B", "B", "B", "B", "B", "B", "Mg", "Mg", "Mg", "Mg", "B", "B", "B", "B"], "cartesian_positions_angstrom": [[5.463, 0.397, -12.703], [2.381, 0.396, -12.703], [0.699, 4.733, -12.718], [3.777, 4.736, -12.717], [0.776, 7.201, -12.415], [3.854, 7.203, -12.415], [2.302, 2.846, -12.434], [5.38, 2.845, -12.434], [3.96, 0.9, -11.978], [0.881, 0.896, -11.977], [5.274, 5.235, -11.988], [2.197, 5.236, -11.988], [5.237, 6.301, -10.56], [2.158, 6.302, -10.56], [0.927, 1.955, -10.547], [4.005, 1.956, -10.55], [5.467, 0.096, -10.321], [2.389, 0.097, -10.321], [0.689, 4.457, -10.324], [3.768, 4.458, -10.323], [2.526, 2.533, -9.967], [0.551, 6.878, -9.976], [5.604, 2.534, -9.966], [3.629, 6.88, -9.978], [2.927, 3.262, -8.43], [0.149, 7.619, -8.437], [6.006, 3.263, -8.429], [3.227, 7.618, -8.437], [1.363, 2.201, -8.357], [4.443, 2.201, -8.356], [4.793, 6.551, -8.37], [1.714, 6.55, -8.369], [4.646, 1.064, -6.91], [1.568, 1.064, -6.911], [1.511, 5.42, -6.913], [4.59, 5.42, -6.914], [6.103, 4.355, -6.944], [3.024, 4.354, -6.945], [3.132, -0.003, -6.948], [0.054, -0.003, -6.948], [4.604, 6.534, -5.378], [3.089, 3.267, -5.399], [4.632, 2.179, -5.376], [3.068, 7.621, -5.399], [1.526, 6.534, -5.377], [6.168, 3.267, -5.399], [1.554, 2.179, -5.376], [6.147, 7.62, -5.399], [0.0, 0.0, -3.848], [4.618, 5.442, -3.848], [0.0, 4.354, -3.848], [4.618, 1.088, -3.848], [3.079, 0.0, -3.848], [1.539, 5.442, -3.848], [3.079, 4.354, -3.848], [1.539, 1.088, -3.848], [1.539, 2.177, -2.309], [0.0, 7.619, -2.309], [1.539, 6.531, -2.309], [0.0, 3.265, -2.309], [4.618, 2.177, -2.309], [3.079, 7.619, -2.309], [4.618, 6.531, -2.309], [3.079, 3.265, -2.309], [3.079, 4.354, -0.77], [1.539, 1.088, -0.77], [3.079, 0.0, -0.77], [1.539, 5.442, -0.77], [6.157, 4.354, -0.77], [4.618, 1.088, -0.77], [6.157, 0.0, -0.77], [4.618, 5.442, -0.77], [4.618, 6.531, 0.77], [3.079, 3.265, 0.77], [4.618, 2.177, 0.77], [3.079, 7.619, 0.77], [1.539, 6.531, 0.77], [0.0, 3.265, 0.77], [1.539, 2.177, 0.77], [0.0, 7.619, 0.77], [0.0, 0.0, 2.309], [4.618, 5.442, 2.309], [0.0, 4.354, 2.309], [4.618, 1.088, 2.309], [3.079, 0.0, 2.309], [1.539, 5.442, 2.309], [3.079, 4.354, 2.309], [1.539, 1.088, 2.309], [1.539, 2.177, 3.848], [0.0, 7.619, 3.848], [1.539, 6.531, 3.848], [0.0, 3.265, 3.848], [4.618, 2.177, 3.848], [3.079, 7.619, 3.848], [4.618, 6.531, 3.848], [3.079, 3.265, 3.848], [3.083, 4.353, 5.382], [1.539, 1.088, 5.394], [3.082, -0.001, 5.394], [1.539, 5.428, 5.388], [-0.005, 4.352, 5.382], [4.618, 1.093, 5.384], [-0.004, -0.001, 5.394], [4.618, 5.443, 5.395], [1.54, 2.188, 6.931], [0.02, 7.592, 6.914], [3.059, 7.593, 6.913], [3.086, 3.272, 6.91], [6.15, 3.271, 6.91], [1.54, 6.513, 6.938], [4.618, 6.531, 6.95], [4.617, 2.151, 6.969], [4.617, 1.002, 8.394], [6.12, 8.684, 8.439], [3.114, 8.684, 8.438], [3.062, 4.341, 8.442], [0.018, 4.34, 8.442], [1.539, 1.126, 8.519], [4.619, 5.51, 8.57], [1.539, 5.523, 8.572], [1.541, 2.456, 9.498], [4.619, 6.772, 9.71], [1.541, 6.778, 9.716], [3.024, 3.124, 10.154], [0.06, 3.123, 10.155], [6.135, 7.48, 10.218], [3.101, 7.48, 10.218], [4.618, 0.973, 10.538], [1.539, 0.427, 10.639], [3.098, 5.264, 10.839], [-0.011, 5.264, 10.839], [4.621, 3.306, 10.906], [1.542, 3.352, 11.01], [6.14, 8.677, 12.244], [3.098, 8.677, 12.243], [4.622, 4.357, 12.391], [1.544, 4.34, 12.455], [3.089, 2.409, 12.68], [6.147, 2.409, 12.679], [4.625, 6.79, 12.773], [1.546, 6.776, 12.806], [4.616, 0.459, 12.919], [1.537, 0.454, 12.929], [6.156, 4.874, 13.116], [3.092, 4.873, 13.116], [4.614, 1.521, 14.425], [1.535, 1.514, 14.426], [0.01, 5.932, 14.516], [3.089, 5.931, 14.516], [1.534, 3.988, 14.873], [4.613, 3.99, 14.858], [3.09, 8.346, 14.844], [6.167, 8.346, 14.845], [-0.009, 2.057, 15.131], [3.072, 2.058, 15.13], [1.554, 6.456, 15.22], [4.632, 6.463, 15.215], [-0.02, 3.144, 16.585], [3.059, 3.144, 16.584], [1.569, 7.528, 16.627], [4.647, 7.525, 16.628], [3.066, 5.606, 16.973], [6.144, 5.606, 16.973], [4.638, 1.248, 16.952], [1.559, 1.246, 16.95], [1.504, 3.684, 17.307], [4.582, 3.686, 17.306], [3.122, 8.061, 17.34], [0.042, 8.062, 17.34]]}}, {"contact_face": "(11-20)", "contact_strains_percent": [1.3, -5.4], "area_angstrom2": 53.6, "formula": "C56B54Mg27Si56", "electron_barrier_eV": 0.3, "hole_barrier_eV": 1.92, "interface_energy_J_per_m2": 2.7, "k_mesh": [4, 4, 1], "largest_force_eV_per_angstrom": 0.074, "relaxation_settled": true, "thickest_mixed_layer_angstrom": 0.0, "contact_atoms": 81, "contact_atoms_over_3.6_angstrom_from_the_semiconductors": 47, "structure_from_the_learned_potential": {"lattice_angstrom": [[6.157, 0.0, 0.0], [0.0, 8.707, 0.0], [-2.563, 3.617, 35.489]], "species": ["Mg", "Mg", "Mg", "B", "B", "B", "B", "B", "B", "B", "Mg", "B", "B", "Mg", "B", "B", "Mg", "B", "Mg", "B", "Mg", "B", "Mg", "B", "B", "B", "B", "C", "C", "C", "C", "Si", "Si", "Si", "Si", "Si", "Si", "C", "Si", "Si", "C", "C", "C", "C", "C", "C", "C", "Si", "Si", "Si", "Si", "Si", "C", "Si", "C", "Si", "C", "Si", "C", "Si", "C", "Si", "C", "Si", "C", "Si", "C", "Si", "C", "Si", "C", "Si", "C", "Si", "C", "Si", "C", "Si", "C", "Si", "C", "Si", "C", "Si", "C", "Si", "C", "Si", "C", "Si", "C", "Si", "C", "Si", "C", "Si", "C", "Si", "C", "Si", "C", "Si", "C", "Si", "C", "Si", "C", "Si", "C", "Si", "C", "Si", "C", "Si", "C", "Si", "Si", "Si", "Si", "C", "C", "C", "C", "C", "C", "C", "Si", "Si", "C", "Si", "Si", "Si", "Si", "Si", "Si", "C", "C", "C", "C", "B", "B", "B", "B", "Mg", "B", "Mg", "B", "Mg", "B", "Mg", "B", "B", "Mg", "B", "B", "Mg", "B", "B", "B", "B", "B", "B", "B", "Mg", "Mg", "Mg", "B", "B", "B", "B", "B", "B", "Mg", "Mg", "Mg", "B", "B", "B", "B", "B", "B", "Mg", "Mg", "Mg", "B", "B", "B", "B", "B", "B", "Mg", "Mg", "Mg"], "cartesian_positions_angstrom": [[1.101, 8.553, -14.737], [3.148, 5.639, -14.714], [5.216, 2.76, -14.671], [3.508, 8.055, -14.733], [2.817, 3.238, -14.684], [0.755, 6.124, -14.662], [4.873, 0.336, -14.663], [5.528, 5.166, -14.657], [1.447, 2.27, -14.638], [2.856, 7.568, -13.218], [3.176, 1.322, -13.204], [4.816, 4.744, -13.132], [5.569, 0.834, -13.13], [5.232, 7.116, -13.151], [3.456, 3.739, -13.121], [1.452, 6.546, -13.12], [1.08, 4.163, -13.105], [0.79, 1.769, -13.07], [1.203, 8.49, -11.917], [3.497, 8.104, -11.799], [3.155, 5.836, -11.737], [2.791, 3.26, -11.658], [5.138, 2.698, -11.636], [5.448, 5.271, -11.582], [4.869, 0.31, -11.562], [0.825, 6.011, -11.539], [1.562, 2.147, -11.476], [1.478, 1.166, -10.081], [1.567, 5.502, -10.052], [4.626, 5.341, -10.049], [4.607, 1.136, -10.007], [3.072, 0.07, -10.008], [3.081, 4.229, -9.936], [0.091, 4.396, -9.895], [6.1, 0.102, -9.828], [4.617, 6.517, -8.554], [1.56, 6.551, -8.499], [3.084, 7.636, -8.493], [4.625, 2.19, -8.478], [1.53, 2.156, -8.46], [-0.002, 7.598, -8.452], [0.016, 3.251, -8.431], [3.061, 3.227, -8.404], [4.611, 5.449, -6.964], [1.545, 5.455, -6.946], [4.621, 1.087, -6.941], [1.538, 1.063, -6.933], [3.088, -0.009, -6.932], [0.001, 4.372, -6.916], [3.075, 4.358, -6.909], [6.15, -0.011, -6.905], [4.615, 6.527, -5.396], [3.078, 3.265, -5.384], [4.618, 2.178, -5.387], [3.081, 7.618, -5.393], [1.542, 6.532, -5.387], [6.158, 3.268, -5.392], [1.539, 2.173, -5.388], [6.154, 7.61, -5.382], [0.0, 0.0, -3.848], [4.618, 5.442, -3.848], [0.0, 4.354, -3.848], [4.618, 1.088, -3.848], [3.079, 0.0, -3.848], [1.539, 5.442, -3.848], [3.079, 4.354, -3.848], [1.539, 1.088, -3.848], [1.539, 2.177, -2.309], [0.0, 7.619, -2.309], [1.539, 6.531, -2.309], [0.0, 3.265, -2.309], [4.618, 2.177, -2.309], [3.079, 7.619, -2.309], [4.618, 6.531, -2.309], [3.079, 3.265, -2.309], [3.079, 4.354, -0.77], [1.539, 1.088, -0.77], [3.079, 0.0, -0.77], [1.539, 5.442, -0.77], [6.157, 4.354, -0.77], [4.618, 1.088, -0.77], [6.157, 0.0, -0.77], [4.618, 5.442, -0.77], [4.618, 6.531, 0.77], [3.079, 3.265, 0.77], [4.618, 2.177, 0.77], [3.079, 7.619, 0.77], [1.539, 6.531, 0.77], [0.0, 3.265, 0.77], [1.539, 2.177, 0.77], [0.0, 7.619, 0.77], [0.0, 0.0, 2.309], [4.618, 5.442, 2.309], [0.0, 4.354, 2.309], [4.618, 1.088, 2.309], [3.079, 0.0, 2.309], [1.539, 5.442, 2.309], [3.079, 4.354, 2.309], [1.539, 1.088, 2.309], [1.539, 2.177, 3.848], [0.0, 7.619, 3.848], [1.539, 6.531, 3.848], [0.0, 3.265, 3.848], [4.618, 2.177, 3.848], [3.079, 7.619, 3.848], [4.618, 6.531, 3.848], [3.079, 3.265, 3.848], [3.081, 4.354, 5.388], [1.54, 1.09, 5.391], [3.079, -0.005, 5.39], [1.537, 5.432, 5.382], [-0.003, 4.349, 5.397], [4.617, 1.087, 5.383], [0.0, -0.0, 5.388], [4.62, 5.44, 5.392], [1.533, 6.517, 6.906], [4.615, 2.179, 6.909], [1.541, 2.193, 6.917], [4.627, 6.52, 6.932], [3.078, 7.592, 6.934], [0.004, 7.615, 6.94], [3.084, 3.275, 6.946], [6.15, 3.27, 6.964], [4.6, 1.046, 8.403], [1.556, 1.07, 8.431], [1.538, 5.418, 8.451], [3.07, 8.683, 8.462], [0.008, 0.01, 8.478], [4.624, 5.456, 8.492], [3.1, 4.372, 8.498], [-0.0, 4.337, 8.554], [1.484, 6.629, 9.827], [1.633, 2.217, 9.892], [4.622, 2.048, 9.935], [4.612, 6.597, 10.007], [6.148, 7.661, 10.006], [0.012, 3.159, 10.048], [3.109, 3.322, 10.05], [3.019, 7.692, 10.084], [3.106, 8.668, 11.481], [2.371, 3.822, 11.541], [0.254, 6.828, 11.563], [0.838, 3.08, 11.583], [0.526, 0.51, 11.636], [4.334, 1.071, 11.658], [4.702, 3.648, 11.738], [5.04, 5.916, 11.797], [2.745, 6.302, 11.915], [2.333, 8.288, 13.076], [2.623, 1.974, 13.106], [2.999, 4.358, 13.122], [5.001, 1.55, 13.122], [0.621, 4.926, 13.154], [0.956, 7.353, 13.132], [0.202, 2.553, 13.132], [4.719, 7.84, 13.208], [4.4, 5.38, 13.22], [2.99, 0.081, 14.645], [0.914, 2.977, 14.653], [0.258, 6.855, 14.667], [2.298, 3.936, 14.663], [4.359, 1.049, 14.686], [5.051, 5.868, 14.737], [0.602, 0.57, 14.676], [4.69, 3.45, 14.716], [2.644, 6.366, 14.743], [2.977, 4.423, 16.208], [5.034, 1.522, 16.208], [0.933, 7.332, 16.205], [4.363, 5.399, 16.24], [0.255, 2.498, 16.201], [2.308, 8.309, 16.192], [0.596, 4.909, 16.23], [2.643, 2.007, 16.211], [4.702, 7.821, 16.23], [0.928, 2.973, 17.728], [2.981, 0.072, 17.74], [5.034, 5.88, 17.77], [2.307, 3.951, 17.748], [4.359, 1.047, 17.747], [0.257, 6.854, 17.745], [4.695, 3.46, 17.745], [0.594, 0.556, 17.738], [2.647, 6.367, 17.758], [5.028, 1.52, 19.284], [0.929, 7.328, 19.283], [2.984, 4.43, 19.287], [0.257, 2.495, 19.256], [2.307, 8.303, 19.28], [4.361, 5.408, 19.31], [2.646, 2.004, 19.262], [4.695, 7.815, 19.281], [0.597, 4.919, 19.27]]}, "structure_relaxed_in_r2scan": {"lattice_angstrom": [[6.157, 0.0, 0.0], [0.0, 8.707, 0.0], [-2.55, 3.614, 35.537]], "species": ["Mg", "Mg", "Mg", "B", "B", "B", "B", "B", "B", "B", "Mg", "B", "B", "Mg", "B", "B", "Mg", "B", "Mg", "B", "Mg", "B", "Mg", "B", "B", "B", "B", "C", "C", "C", "C", "Si", "Si", "Si", "Si", "Si", "Si", "C", "Si", "Si", "C", "C", "C", "C", "C", "C", "C", "Si", "Si", "Si", "Si", "Si", "C", "Si", "C", "Si", "C", "Si", "C", "Si", "C", "Si", "C", "Si", "C", "Si", "C", "Si", "C", "Si", "C", "Si", "C", "Si", "C", "Si", "C", "Si", "C", "Si", "C", "Si", "C", "Si", "C", "Si", "C", "Si", "C", "Si", "C", "Si", "C", "Si", "C", "Si", "C", "Si", "C", "Si", "C", "Si", "C", "Si", "C", "Si", "C", "Si", "C", "Si", "C", "Si", "C", "Si", "C", "Si", "Si", "Si", "Si", "C", "C", "C", "C", "C", "C", "C", "Si", "Si", "C", "Si", "Si", "Si", "Si", "Si", "Si", "C", "C", "C", "C", "B", "B", "B", "B", "Mg", "B", "Mg", "B", "Mg", "B", "Mg", "B", "B", "Mg", "B", "B", "Mg", "B", "B", "B", "B", "B", "B", "B", "Mg", "Mg", "Mg", "B", "B", "B", "B", "B", "B", "Mg", "Mg", "Mg", "B", "B", "B", "B", "B", "B", "Mg", "Mg", "Mg", "B", "B", "B", "B", "B", "B", "Mg", "Mg", "Mg"], "cartesian_positions_angstrom": [[1.098, 8.542, -14.738], [3.153, 5.642, -14.73], [5.209, 2.767, -14.681], [3.502, 8.044, -14.75], [2.824, 3.235, -14.702], [0.763, 6.133, -14.682], [4.876, 0.348, -14.659], [5.527, 5.161, -14.684], [1.448, 2.247, -14.648], [2.869, 7.566, -13.208], [3.174, 1.331, -13.203], [4.827, 4.768, -13.15], [5.55, 0.844, -13.14], [5.232, 7.119, -13.177], [3.458, 3.74, -13.135], [1.444, 6.546, -13.13], [1.083, 4.154, -13.125], [0.791, 1.761, -13.064], [1.208, 8.478, -11.895], [3.497, 8.104, -11.791], [3.163, 5.83, -11.743], [2.818, 3.244, -11.662], [5.148, 2.681, -11.618], [5.452, 5.289, -11.599], [4.877, 0.301, -11.534], [0.841, 5.985, -11.554], [1.558, 2.148, -11.469], [1.485, 1.167, -10.076], [1.587, 5.491, -10.063], [4.643, 5.355, -10.057], [4.595, 1.148, -9.984], [3.07, 0.061, -9.99], [3.102, 4.217, -9.949], [0.109, 4.374, -9.928], [6.081, 0.096, -9.826], [4.621, 6.512, -8.555], [1.563, 6.543, -8.509], [3.086, 7.633, -8.482], [4.626, 2.199, -8.466], [1.53, 2.162, -8.46], [0.003, 7.594, -8.449], [0.015, 3.254, -8.425], [3.061, 3.236, -8.398], [4.612, 5.45, -6.963], [1.543, 5.456, -6.948], [4.623, 1.089, -6.933], [1.537, 1.068, -6.931], [3.087, -0.007, -6.93], [0.001, 4.37, -6.921], [3.074, 4.362, -6.911], [6.153, -0.011, -6.909], [4.615, 6.526, -5.4], [3.078, 3.267, -5.382], [4.618, 2.178, -5.389], [3.081, 7.618, -5.389], [1.542, 6.531, -5.394], [6.158, 3.27, -5.388], [1.539, 2.175, -5.391], [6.155, 7.612, -5.381], [0.0, 0.0, -3.848], [4.618, 5.442, -3.848], [0.0, 4.354, -3.848], [4.618, 1.088, -3.848], [3.079, 0.0, -3.848], [1.539, 5.442, -3.848], [3.079, 4.354, -3.848], [1.539, 1.088, -3.848], [1.539, 2.177, -2.309], [0.0, 7.619, -2.309], [1.539, 6.531, -2.309], [0.0, 3.265, -2.309], [4.618, 2.177, -2.309], [3.079, 7.619, -2.309], [4.618, 6.531, -2.309], [3.079, 3.265, -2.309], [3.079, 4.354, -0.77], [1.539, 1.088, -0.77], [3.079, 0.0, -0.77], [1.539, 5.442, -0.77], [6.157, 4.354, -0.77], [4.618, 1.088, -0.77], [6.157, 0.0, -0.77], [4.618, 5.442, -0.77], [4.618, 6.531, 0.77], [3.079, 3.265, 0.77], [4.618, 2.177, 0.77], [3.079, 7.619, 0.77], [1.539, 6.531, 0.77], [0.0, 3.265, 0.77], [1.539, 2.177, 0.77], [0.0, 7.619, 0.77], [0.0, 0.0, 2.309], [4.618, 5.442, 2.309], [0.0, 4.354, 2.309], [4.618, 1.088, 2.309], [3.079, 0.0, 2.309], [1.539, 5.442, 2.309], [3.079, 4.354, 2.309], [1.539, 1.088, 2.309], [1.539, 2.177, 3.848], [0.0, 7.619, 3.848], [1.539, 6.531, 3.848], [0.0, 3.265, 3.848], [4.618, 2.177, 3.848], [3.079, 7.619, 3.848], [4.618, 6.531, 3.848], [3.079, 3.265, 3.848], [3.081, 4.355, 5.393], [1.54, 1.093, 5.388], [3.078, -0.002, 5.391], [1.537, 5.435, 5.38], [-0.003, 4.35, 5.399], [4.617, 1.09, 5.38], [0.0, 0.002, 5.389], [4.62, 5.442, 5.388], [1.534, 6.519, 6.908], [4.612, 2.184, 6.909], [1.54, 2.194, 6.921], [4.626, 6.525, 6.929], [3.075, 7.598, 6.93], [0.005, 7.619, 6.931], [3.082, 3.279, 6.945], [6.151, 3.272, 6.96], [4.598, 1.057, 8.394], [1.554, 1.077, 8.429], [1.54, 5.418, 8.448], [3.068, 8.69, 8.461], [0.006, 0.023, 8.463], [4.627, 5.459, 8.48], [3.103, 4.37, 8.505], [0.001, 4.335, 8.55], [1.46, 6.623, 9.83], [1.646, 2.212, 9.92], [4.634, 2.04, 9.941], [4.613, 6.591, 9.991], [6.134, 7.683, 9.983], [0.019, 3.178, 10.05], [3.129, 3.319, 10.052], [3.024, 7.694, 10.078], [3.106, 8.659, 11.472], [2.382, 3.799, 11.553], [0.271, 6.808, 11.538], [0.837, 3.093, 11.59], [0.53, 0.496, 11.613], [4.352, 1.065, 11.656], [4.704, 3.641, 11.742], [5.043, 5.917, 11.791], [2.752, 6.285, 11.894], [2.335, 8.281, 13.063], [2.625, 1.965, 13.116], [2.99, 4.352, 13.126], [4.995, 1.548, 13.126], [0.623, 4.927, 13.176], [0.941, 7.358, 13.141], [0.214, 2.57, 13.14], [4.717, 7.85, 13.207], [4.415, 5.367, 13.21], [2.987, 0.064, 14.647], [0.911, 2.969, 14.662], [0.255, 6.871, 14.661], [2.307, 3.943, 14.685], [4.376, 1.038, 14.695], [5.053, 5.854, 14.749], [0.599, 0.573, 14.68], [4.696, 3.451, 14.721], [2.642, 6.355, 14.738], [2.968, 4.412, 16.229], [5.026, 1.502, 16.216], [0.926, 7.319, 16.222], [4.372, 5.408, 16.253], [0.271, 2.5, 16.228], [2.32, 8.31, 16.192], [0.598, 4.906, 16.247], [2.649, 2.003, 16.211], [4.702, 7.814, 16.23], [0.919, 2.961, 17.739], [2.976, 0.058, 17.749], [5.02, 5.881, 17.802], [2.323, 3.95, 17.783], [4.384, 1.045, 17.772], [0.277, 6.841, 17.754], [4.702, 3.453, 17.763], [0.605, 0.55, 17.754], [2.652, 6.362, 17.776], [5.026, 1.508, 19.298], [0.934, 7.308, 19.307], [2.984, 4.411, 19.32], [0.286, 2.496, 19.297], [2.329, 8.302, 19.29], [4.377, 5.407, 19.345], [2.657, 1.997, 19.287], [4.706, 7.813, 19.312], [0.604, 4.911, 19.307]]}}, {"contact_face": "(10-11)", "contact_strains_percent": [4.6, -5.2], "area_angstrom2": 53.6, "formula": "C55B48Mg24Si56", "electron_barrier_eV": 0.85, "hole_barrier_eV": 1.37, "interface_energy_J_per_m2": 2.56, "rough_electron_barriers_at_the_semiconductors_upper_and_lower_faces_from_the_field_in_its_middle_eV": [1.15, 0.56], "k_mesh": [6, 4, 1], "largest_force_eV_per_angstrom": 0.119, "relaxation_settled": true, "thickest_mixed_layer_angstrom": 0.0, "contact_atoms": 72, "contact_atoms_over_3.6_angstrom_from_the_semiconductors": 47, "structure_from_the_learned_potential": {"lattice_angstrom": [[-6.157, 0.0, 0.0], [-3.079, -8.707, 0.0], [0.415, 4.154, 34.863]], "species": ["B", "B", "B", "B", "Mg", "Mg", "Mg", "Mg", "B", "B", "B", "B", "B", "B", "B", "Mg", "Mg", "B", "Mg", "Mg", "B", "B", "B", "B", "Si", "C", "C", "Si", "C", "Si", "Si", "C", "Si", "C", "Si", "Si", "C", "Si", "C", "Si", "C", "C", "Si", "C", "Si", "Si", "C", "C", "C", "Si", "Si", "C", "C", "Si", "Si", "Si", "C", "Si", "C", "Si", "C", "Si", "C", "Si", "C", "Si", "C", "Si", "C", "Si", "C", "Si", "C", "Si", "C", "Si", "C", "Si", "C", "Si", "C", "Si", "C", "Si", "C", "Si", "C", "Si", "C", "Si", "C", "Si", "C", "Si", "C", "Si", "C", "Si", "C", "Si", "C", "Si", "C", "Si", "C", "Si", "C", "Si", "C", "Si", "C", "Si", "C", "Si", "C", "Si", "C", "Si", "C", "C", "Si", "C", "Si", "C", "Si", "Si", "C", "Si", "C", "C", "Si", "C", "Si", "C", "Si", "B", "B", "B", "B", "Mg", "Mg", "Mg", "B", "Mg", "B", "B", "B", "B", "B", "B", "B", "Mg", "Mg", "Mg", "Mg", "B", "B", "B", "B", "B", "B", "B", "B", "Mg", "Mg", "Mg", "Mg", "B", "B", "B", "B", "B", "B", "B", "B", "Mg", "Mg", "Mg", "Mg", "B", "B", "B", "B"], "cartesian_positions_angstrom": [[-5.335, -3.139, -16.114], [-3.056, -0.943, -16.089], [-3.806, -7.466, -16.042], [-7.64, -5.331, -16.018], [-1.536, -2.773, -15.795], [-5.372, -0.586, -15.704], [-3.826, -4.943, -15.686], [-6.171, -7.135, -15.676], [-1.564, -0.238, -15.411], [-3.875, -2.426, -15.385], [-6.136, -4.613, -15.348], [-8.477, -6.782, -15.233], [-0.918, -1.028, -14.043], [-3.178, -3.158, -13.938], [-5.485, -5.269, -13.843], [-5.564, -2.888, -13.745], [-4.087, -7.21, -13.702], [-7.878, -7.593, -13.654], [-7.805, -4.868, -13.643], [-3.196, -0.651, -13.514], [-1.687, -2.487, -13.475], [-3.993, -4.568, -13.091], [-5.84, -0.329, -12.994], [-6.321, -6.588, -12.954], [-8.038, -6.711, -11.758], [-3.346, -5.411, -11.754], [-6.005, -1.065, -11.555], [-1.448, -2.115, -11.558], [-2.99, -1.114, -11.405], [-4.474, -2.095, -11.346], [-5.091, -6.234, -11.299], [-1.459, -3.362, -10.102], [-3.058, -4.379, -10.1], [-7.74, -7.559, -10.094], [-3.108, -8.666, -10.039], [-6.174, -8.684, -10.012], [-4.677, -7.576, -9.998], [-6.05, -4.438, -9.979], [-4.571, -3.291, -9.955], [-1.533, -2.201, -8.515], [-3.077, -5.437, -8.512], [-6.168, -1.078, -8.502], [-7.704, -6.512, -8.492], [-3.078, -1.082, -8.46], [-4.612, -2.163, -8.443], [-4.615, -6.536, -8.433], [-6.153, -5.457, -8.414], [-7.698, -7.624, -6.958], [-1.542, -3.261, -6.948], [-3.08, -4.348, -6.95], [-3.08, -8.714, -6.936], [-4.622, -3.263, -6.919], [-4.61, -7.625, -6.911], [-6.151, -8.711, -6.923], [-6.162, -4.348, -6.908], [-7.698, -6.534, -5.398], [-6.156, -1.09, -5.394], [-4.616, -6.528, -5.381], [-3.08, -1.087, -5.384], [-4.617, -2.175, -5.381], [-6.159, -5.444, -5.381], [-1.542, -2.176, -5.394], [-3.077, -5.438, -5.403], [-6.157, -4.354, -3.848], [-7.696, -7.619, -3.848], [-3.079, -4.354, -3.848], [-4.618, -7.619, -3.848], [-3.079, 0.0, -3.848], [-4.618, -3.265, -3.848], [0.0, 0.0, -3.848], [-1.539, -3.265, -3.848], [-4.618, -2.177, -2.309], [-6.157, -5.442, -2.309], [-1.539, -2.177, -2.309], [-3.079, -5.442, -2.309], [-4.618, -6.531, -2.309], [-3.079, -1.088, -2.309], [-7.696, -6.531, -2.309], [-6.157, -1.088, -2.309], [-3.079, 0.0, -0.77], [-4.618, -3.265, -0.77], [0.0, 0.0, -0.77], [-1.539, -3.265, -0.77], [-3.079, -4.354, -0.77], [-4.618, -7.619, -0.77], [-6.157, -4.354, -0.77], [-7.696, -7.619, -0.77], [-4.618, -6.531, 0.77], [-3.079, -1.088, 0.77], [-7.696, -6.531, 0.77], [-6.157, -1.088, 0.77], [-1.539, -2.177, 0.77], [-3.079, -5.442, 0.77], [-4.618, -2.177, 0.77], [-6.157, -5.442, 0.77], [-3.079, -4.354, 2.309], [-4.618, -7.619, 2.309], [-6.157, -4.354, 2.309], [-7.696, -7.619, 2.309], [0.0, 0.0, 2.309], [-1.539, -3.265, 2.309], [-3.079, 0.0, 2.309], [-4.618, -3.265, 2.309], [-1.539, -2.177, 3.848], [-3.079, -5.442, 3.848], [-4.618, -2.177, 3.848], [-6.157, -5.442, 3.848], [-7.696, -6.531, 3.848], [-6.157, -1.088, 3.848], [-4.618, -6.531, 3.848], [-3.079, -1.088, 3.848], [0.005, 0.026, 5.376], [-1.538, -3.28, 5.368], [-3.083, 0.014, 5.381], [-4.62, -3.29, 5.37], [-6.161, -4.369, 5.418], [-7.69, -7.596, 5.381], [-3.074, -4.369, 5.394], [-4.624, -7.597, 5.426], [-3.086, -1.132, 6.866], [-4.615, -2.202, 6.887], [-6.149, -1.107, 6.884], [-1.535, -2.172, 6.903], [-3.073, -5.454, 6.95], [-7.676, -6.525, 6.97], [-4.627, -6.512, 7.024], [-6.154, -5.416, 7.03], [-3.048, -8.618, 8.313], [-7.659, -7.682, 8.385], [-1.531, -3.156, 8.402], [-3.136, -0.093, 8.403], [-4.586, -3.253, 8.462], [-2.929, -4.329, 8.458], [-4.66, -7.681, 8.531], [-6.24, -4.232, 8.592], [-4.427, -2.235, 9.597], [-4.278, -7.644, 10.127], [-2.249, -5.36, 10.239], [-3.377, -1.006, 10.269], [-6.84, -7.123, 10.435], [-1.8, -2.703, 10.523], [-4.497, -4.628, 10.695], [-6.822, -4.854, 10.702], [-5.818, -0.529, 10.875], [-3.02, -6.74, 10.941], [-2.039, -0.235, 10.989], [-4.176, -2.26, 11.153], [-6.078, -5.357, 12.26], [-8.407, -7.462, 12.387], [-1.413, -0.984, 12.446], [-3.713, -3.119, 12.492], [-2.233, -4.973, 12.702], [-4.565, -7.157, 12.743], [-3.716, -0.555, 12.825], [-6.047, -2.768, 12.864], [-6.896, -6.778, 13.064], [-4.586, -4.62, 13.09], [-2.223, -2.442, 13.163], [-6.099, -0.252, 13.174], [-6.2, -7.534, 14.516], [-5.415, -1.01, 14.572], [-1.565, -3.201, 14.565], [-3.905, -5.372, 14.509], [-3.898, -2.84, 14.945], [-6.233, -5.036, 14.88], [-8.531, -7.191, 14.886], [-1.595, -0.669, 14.93], [-3.929, -0.317, 15.266], [-6.239, -2.497, 15.289], [-2.405, -4.679, 15.238], [-4.712, -6.857, 15.228], [-3.246, -1.081, 16.69], [-5.558, -3.257, 16.69], [-7.884, -5.436, 16.656], [-4.026, -7.623, 16.653], [-4.059, -5.089, 17.0], [-6.361, -7.265, 17.004], [-5.584, -0.739, 17.034], [-1.733, -2.912, 17.056], [-4.067, -2.554, 17.408], [-6.395, -4.74, 17.372], [-2.536, -6.922, 17.356], [-1.76, -0.409, 17.404]]}, "structure_relaxed_in_r2scan": {"lattice_angstrom": [[-6.157, 0.0, 0.0], [-3.079, -8.707, 0.0], [0.478, 4.163, 34.973]], "species": ["B", "B", "B", "B", "Mg", "Mg", "Mg", "Mg", "B", "B", "B", "B", "B", "B", "B", "Mg", "Mg", "B", "Mg", "Mg", "B", "B", "B", "B", "Si", "C", "C", "Si", "C", "Si", "Si", "C", "Si", "C", "Si", "Si", "C", "Si", "C", "Si", "C", "C", "Si", "C", "Si", "Si", "C", "C", "C", "Si", "Si", "C", "C", "Si", "Si", "Si", "C", "Si", "C", "Si", "C", "Si", "C", "Si", "C", "Si", "C", "Si", "C", "Si", "C", "Si", "C", "Si", "C", "Si", "C", "Si", "C", "Si", "C", "Si", "C", "Si", "C", "Si", "C", "Si", "C", "Si", "C", "Si", "C", "Si", "C", "Si", "C", "Si", "C", "Si", "C", "Si", "C", "Si", "C", "Si", "C", "Si", "C", "Si", "C", "Si", "C", "Si", "C", "Si", "C", "Si", "C", "C", "Si", "C", "Si", "C", "Si", "Si", "C", "Si", "C", "C", "Si", "C", "Si", "C", "Si", "B", "B", "B", "B", "Mg", "Mg", "Mg", "B", "Mg", "B", "B", "B", "B", "B", "B", "B", "Mg", "Mg", "Mg", "Mg", "B", "B", "B", "B", "B", "B", "B", "B", "Mg", "Mg", "Mg", "Mg", "B", "B", "B", "B", "B", "B", "B", "B", "Mg", "Mg", "Mg", "Mg", "B", "B", "B", "B"], "cartesian_positions_angstrom": [[-5.402, -3.138, -16.136], [-3.125, -0.941, -16.109], [-3.873, -7.46, -16.077], [-7.701, -5.332, -16.047], [-1.575, -2.768, -15.823], [-5.426, -0.595, -15.757], [-3.87, -4.954, -15.727], [-6.21, -7.143, -15.737], [-1.59, -0.21, -15.415], [-3.906, -2.395, -15.378], [-6.168, -4.579, -15.355], [-8.5, -6.772, -15.257], [-0.949, -1.015, -14.055], [-3.212, -3.165, -13.964], [-5.53, -5.25, -13.854], [-5.583, -2.886, -13.726], [-4.112, -7.199, -13.7], [-7.914, -7.608, -13.683], [-7.833, -4.838, -13.607], [-3.224, -0.662, -13.52], [-1.682, -2.48, -13.484], [-3.995, -4.554, -13.126], [-5.819, -0.3, -13.014], [-6.332, -6.544, -12.946], [-8.024, -6.724, -11.76], [-3.348, -5.417, -11.77], [-6.009, -1.049, -11.569], [-1.442, -2.135, -11.569], [-2.988, -1.114, -11.426], [-4.478, -2.08, -11.32], [-5.071, -6.237, -11.292], [-1.45, -3.361, -10.097], [-3.048, -4.379, -10.098], [-7.729, -7.56, -10.088], [-3.099, -8.672, -10.034], [-6.166, -8.69, -10.021], [-4.666, -7.582, -9.997], [-6.033, -4.433, -9.971], [-4.558, -3.285, -9.948], [-1.525, -2.207, -8.513], [-3.072, -5.44, -8.512], [-6.158, -1.083, -8.502], [-7.695, -6.512, -8.49], [-3.066, -1.079, -8.464], [-4.597, -2.162, -8.441], [-4.61, -6.54, -8.432], [-6.145, -5.457, -8.407], [-7.691, -7.627, -6.958], [-1.535, -3.262, -6.945], [-3.074, -4.35, -6.952], [-3.076, -8.717, -6.934], [-4.616, -3.262, -6.919], [-4.603, -7.625, -6.91], [-6.142, -8.713, -6.926], [-6.156, -4.353, -6.906], [-7.694, -6.535, -5.398], [-6.153, -1.092, -5.393], [-4.612, -6.53, -5.381], [-3.076, -1.086, -5.385], [-4.613, -2.177, -5.38], [-6.155, -5.444, -5.379], [-1.539, -2.178, -5.393], [-3.074, -5.439, -5.404], [-6.157, -4.354, -3.848], [-7.696, -7.619, -3.848], [-3.079, -4.354, -3.848], [-4.618, -7.619, -3.848], [-3.079, 0.0, -3.848], [-4.618, -3.265, -3.848], [0.0, 0.0, -3.848], [-1.539, -3.265, -3.848], [-4.618, -2.177, -2.309], [-6.157, -5.442, -2.309], [-1.539, -2.177, -2.309], [-3.079, -5.442, -2.309], [-4.618, -6.531, -2.309], [-3.079, -1.088, -2.309], [-7.696, -6.531, -2.309], [-6.157, -1.088, -2.309], [-3.079, 0.0, -0.77], [-4.618, -3.265, -0.77], [0.0, 0.0, -0.77], [-1.539, -3.265, -0.77], [-3.079, -4.354, -0.77], [-4.618, -7.619, -0.77], [-6.157, -4.354, -0.77], [-7.696, -7.619, -0.77], [-4.618, -6.531, 0.77], [-3.079, -1.088, 0.77], [-7.696, -6.531, 0.77], [-6.157, -1.088, 0.77], [-1.539, -2.177, 0.77], [-3.079, -5.442, 0.77], [-4.618, -2.177, 0.77], [-6.157, -5.442, 0.77], [-3.079, -4.354, 2.309], [-4.618, -7.619, 2.309], [-6.157, -4.354, 2.309], [-7.696, -7.619, 2.309], [0.0, 0.0, 2.309], [-1.539, -3.265, 2.309], [-3.079, 0.0, 2.309], [-4.618, -3.265, 2.309], [-1.539, -2.177, 3.848], [-3.079, -5.442, 3.848], [-4.618, -2.177, 3.848], [-6.157, -5.442, 3.848], [-7.696, -6.531, 3.848], [-6.157, -1.088, 3.848], [-4.618, -6.531, 3.848], [-3.079, -1.088, 3.848], [0.003, 0.028, 5.376], [-1.537, -3.28, 5.366], [-3.085, 0.015, 5.375], [-4.622, -3.29, 5.363], [-6.161, -4.366, 5.412], [-7.693, -7.594, 5.384], [-3.076, -4.368, 5.394], [-4.625, -7.598, 5.422], [-3.088, -1.134, 6.849], [-4.616, -2.207, 6.873], [-6.154, -1.108, 6.88], [-1.54, -2.171, 6.888], [-3.075, -5.451, 6.957], [-7.678, -6.526, 6.969], [-4.63, -6.513, 7.015], [-6.157, -5.412, 7.019], [-3.045, -8.641, 8.325], [-7.653, -7.676, 8.398], [-1.543, -3.15, 8.398], [-3.142, -0.1, 8.37], [-4.598, -3.252, 8.451], [-2.952, -4.31, 8.453], [-4.672, -7.685, 8.522], [-6.241, -4.227, 8.566], [-4.481, -2.228, 9.596], [-4.296, -7.66, 10.113], [-2.298, -5.317, 10.263], [-3.398, -1.035, 10.221], [-6.838, -7.107, 10.397], [-1.816, -2.749, 10.517], [-4.522, -4.6, 10.68], [-6.832, -4.869, 10.667], [-5.837, -0.536, 10.875], [-3.022, -6.735, 10.97], [-2.047, -0.258, 10.981], [-4.185, -2.279, 11.144], [-6.093, -5.398, 12.232], [-8.402, -7.497, 12.377], [-1.426, -1.015, 12.43], [-3.718, -3.128, 12.492], [-2.242, -4.977, 12.729], [-4.558, -7.148, 12.764], [-3.711, -0.565, 12.842], [-6.036, -2.761, 12.892], [-6.891, -6.778, 13.089], [-4.565, -4.617, 13.109], [-2.206, -2.452, 13.173], [-6.068, -0.269, 13.169], [-6.221, -7.547, 14.533], [-5.428, -1.037, 14.581], [-1.571, -3.232, 14.566], [-3.93, -5.394, 14.532], [-3.885, -2.851, 14.978], [-6.225, -5.036, 14.926], [-8.523, -7.187, 14.926], [-1.581, -0.655, 14.958], [-3.895, -0.297, 15.306], [-6.191, -2.479, 15.321], [-2.365, -4.66, 15.296], [-4.675, -6.842, 15.278], [-3.26, -1.088, 16.717], [-5.571, -3.264, 16.734], [-7.901, -5.453, 16.699], [-4.036, -7.641, 16.705], [-4.043, -5.081, 17.054], [-6.343, -7.26, 17.065], [-5.566, -0.729, 17.092], [-1.719, -2.904, 17.104], [-4.024, -2.518, 17.473], [-6.349, -4.699, 17.46], [-2.491, -6.899, 17.436], [-1.714, -0.382, 17.48]]}}], "notes_on_the_results": {"notes": ["at electron barriers under 0.02 eV the Fermi level is inside r²SCAN's own conduction band, whose electrons may hold the barrier up", "the search could add or remove atoms at the chemical potentials given, as if from a reservoir, and the interface energy includes what that gained; had the two crystals been their only source, with pure elements left over, the same cells would give 2.66 J/m², or less if those elements reacted in turn"]}, "run_times": ["structure search with the learned potential PET-MAD, 3 runs (169 to 193 atoms): 763 to 863 s each on 16 vCPUs (AMD EPYC, Intel Xeon).", "r²SCAN relaxation in our DFT code, 3 runs (169 to 193 atoms): 115 to 280 s each on 16 vCPUs (Intel Xeon).", "r²SCAN single point in our DFT code (169 atoms): 190 s on 16 vCPUs (AMD EPYC).", "r²SCAN single point in our DFT code, 2 runs (183 to 193 atoms): 129 to 365 s each on 16 vCPUs (AMD EPYC, Intel Xeon)."]}